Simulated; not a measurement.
{"formula": "CoNi2Pt3", "space_group": "Cmmm", "property": "magnetocrystalline anisotropy and orbital moments", "method": {"name": "r²SCAN with spin–orbit coupling, in the projected form, by second variation, summed by tetrahedra", "program": "dft", "known_error": "On 20 ferromagnetic metals in our tests, given their measured structures and orders, it had the measured easy direction for 16 and the anisotropy constant within a factor of two for 10, but another order can reverse its sign. r²SCAN has no unique form for spins that can tilt. On 60 random magnets with small cells, in the DFT code but with smearing, older PAW data and coarser k-meshes, the spin–orbit part in its multicollinear form, which we trust less, differed from the projected form's by a median of 21%, and had the other sign for 6. In the projected form, second variation came within 10% of self-consistent runs for 56 of the 58 of those that had both."}, "notes": ["The anisotropy field is 2K/M, the magnetic hardness is √(K/μ₀M²), and the bound on the energy product is for a coercivity as large as that field.", "With so heavy an element, second variation can be a third off a self-consistent result.", "The anisotropy is for 0 K, and includes the dipolar energy. We haven't tested the orbital moments against measurements.", "An element's sites are numbered as they come in the structure.", "The remaining notes are on the crystal's structure and ground state.", "r²SCAN puts the magnetic metals Cr, Fe and Co too low in energy beside many of their compounds, so one that has been made can seem unstable, most of all where that element is among its competing phases.", "r²SCAN can give a metal moments that are too large, or that the real one lacks, and can choose the wrong order."], "values": {"anisotropy_constant_MJ_per_m3": 4.2, "anisotropy_energy_meV_per_magnetic_atom": 0.69, "easy_axis": "c", "hard_axis": "b", "direction_is_clear_of_the_k_point_error": true, "anisotropy_field_T": 14, "magnetic_hardness_parameter": 3.04, "bound_on_the_energy_product_kJ_per_m3": 113, "spin_magnetisation_T": 0.76, "orbital_moments_μB": {"spins along c": {"Co": 0.109, "Ni1": 0.03, "Ni2": 0.065, "Ni3": 0.073, "Pt1": 0.088, "Pt2": 0.092}, "spins along a": {"Co": 0.062, "Ni1": 0.004, "Ni2": 0.035, "Ni3": 0.026, "Pt1": 0.101, "Pt2": 0.11}}}, "structure": {"cell": {"a": 3.808, "b": 11.447, "c": 7.262}, "sites": [["Co", "4i", 0, 0.3296, 0], ["Ni", "2a", 0, 0, 0], ["Ni", "2d", 0, 0, 0.5], ["Ni", "4j", 0, 0.3316, 0.5], ["Pt", "4l", 0, 0.5, 0.2496], ["Pt", "8n", 0, 0.1662, 0.2501]], "relaxed_in": "r²SCAN", "starting_structure": "a calculated one from the Alexandria database"}, "ground_state": {"method": "r²SCAN", "program": "dft", "energy_above_hull_meV_per_atom": 5, "magnetic_order": "ferromagnetic"}, "notes_on_the_results": {"notes": ["Spin–orbit coupling is added to the collinear state by second variation. In r²SCAN the spin moments within atomic spheres are Co 2.22, Ni1 1.00, Ni2 1.00, Ni3 1.01, Pt1 0.39, Pt2 0.40 μB. The magnetic atoms are taken to be those of Co, Ni1, Ni2 and Ni3.", "The easiest direction is c. Spins along a cost 0.69 meV per magnetic atom more, and along b, the hardest, 0.74. The barrier between the first two is K = 4.20 MJ/m³, to within about 0.17 from the k-points and how they are summed.", "In meV per magnetic atom, the energy along a less that along c is made of +0.64 from spin–orbit coupling in second variation with smearing, +0.06 from removing the smearing and −0.01 from the dipolar fields between the atoms (without a sample's shape). Half the change in each element's spin–orbit energy is Co +0.12, Ni +0.28, Pt +0.25. That splits what two elements cause together equally between them, and would add up to the first part if second order were exact.", "Orbital moments are means over a site's atoms, projected on orthogonalised (Löwdin) atomic orbitals, in second variation, and positive where parallel to the atom's spin.", "The dipolar part is summed over the spin density of the run without spin–orbit coupling. It leaves out each atom's field on itself, taking an atom to be all the points that lie nearest to it.", "In its projected form, r²SCAN sees the spin density only along the direction that is being tested, so a tilt of the spins away from that direction has no exchange field.", "The finest k-mesh has 8,100 points. The directions' energies are summed on it by tetrahedra, which have no smearing but converge more slowly with the k-mesh. The density, the spin and orbital moments and the elements' shares have a Gaussian smearing of 0.1 eV. The PAW data and the cutoff, of 627 eV, are the defaults of the DFT code."]}, "run_times": {"this_property": ["r²SCAN single point (12 atoms, 300 k-points, spin-polarised): 51 s on 8 vCPUs (Intel Xeon).", "NumPy and SciPy, dipolar sum over the spin density: 6 s on 8 vCPUs (Intel Xeon).", "r²SCAN single point with force-theorem magnetic anisotropy, continued from the converged state, 2 runs (12 atoms, 300 k-points, spin-polarised): 6.2 min (2,400-point k-mesh for the non-self-consistent bands) and 13 min (8,100-point k-mesh for the non-self-consistent bands) on 8 vCPUs (Intel Xeon).", "Together these used 2.6 vCPU-hours."]}}